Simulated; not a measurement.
{"formula": "AgPd(BF4)F2", "space_group": "P1", "property": "dielectric response", "method": {"name": "r²SCAN perturbation theory, at 0 K", "program": "dft", "known_error": "In our tests against measurements, in r²SCAN, electronic permittivities under 5, in transition metals' compounds, were typically 10% off (4 crystals), and static ones under 20 were 4% off (85, mostly measured at room temperature)."}, "notes": ["In our tests on crystals that have gaps under 1.5 eV and no Pb or Bi, the electronic permittivity was up to 40% off.", "The indices and the reflectance, at normal incidence, hold well below the gap and above the vibrations, and the polarisability is by Clausius and Mossotti's relation. A single permittivity is a mean over directions, and the single index and the reflectance follow from the mean electronic permittivity. The principal indices are listed lowest first, and the birefringence is their spread.", "Tensors have x along a and y in the plane of a and b, and a Born tensor is that of the atom at its site's listed position, with a row for each direction of the field. An element's sites are numbered in the structure's order.", "The listed frequencies are harmonic, at Γ and transverse, with each degenerate set given once. Stability away from Γ wasn't calculated.", "The static permittivity is for a cell that keeps its shape, so it leaves out any part from a piezoelectric strain.", "The remaining notes are on the crystal's structure and ground state.", "r²SCAN puts Cu's and Ag's filled d levels too high, so such a compound's gap is typically 1 to 2 eV too narrow, and can close."], "caution": "Some of these results are doubtful; see the notes after them.", "structure": {"cell": {"a": 4.381, "b": 4.688, "c": 6.905, "alpha": 87.29, "beta": 93.88, "gamma": 62.57}, "sites": [["Ag", "1a", 0, 0, 0], ["Pd", "1a", 0.5216, 0.1862, 0.3674], ["B", "1a", 0.6114, 0.6376, 0.6684], ["F", "1a", 0.2911, 0.8896, 0.6847], ["F", "1a", 0.2825, 0.6218, 0.2553], ["F", "1a", 0.4837, 0.0568, 0.1065], ["F", "1a", 0.5786, 0.3498, 0.6366], ["F", "1a", 0.7556, 0.7083, 0.5055], ["F", "1a", 0.8362, 0.5664, 0.8345]], "relaxed_in": "r²SCAN", "starting_structure": "a calculated one from the Alexandria database"}, "values": {"static_permittivity": 5.49, "electronic_permittivity": 2.93, "ionic_permittivity": 2.56, "refractive_index": 1.71, "principal_refractive_indices": [1.6, 1.676, 1.847], "birefringence": 0.246, "reflectance_below_the_gap": 0.069, "electronic_polarisability_Å3_per_formula_unit": 11.7, "static_permittivity_tensor": [[4.51, 0.29, 0.02], [0.29, 7.1, 0.67], [0.02, 0.67, 4.85]], "electronic_permittivity_tensor": [[2.65, 0.03, 0.12], [0.03, 3.3, -0.25], [0.12, -0.25, 2.83]], "born_charges_e": [{"site": "Ag", "mean": 1.24, "tensor": [[1.44, 0.03, -0.1], [0.04, 1.11, 0.26], [-0.15, -0.04, 1.16]]}, {"site": "Pd", "mean": 1.58, "tensor": [[0.54, 0.25, 0.27], [0.28, 2.38, 0.47], [0.17, 0.04, 1.82]]}, {"site": "B", "mean": 2.62, "tensor": [[2.37, 0.11, 0.07], [0.32, 2.5, -0.54], [0.1, 0.47, 2.98]]}, {"site": "F1", "mean": -0.93, "tensor": [[-0.9, 0.31, 0.16], [0.32, -0.97, 0.01], [0.27, -0.23, -0.93]]}, {"site": "F2", "mean": -0.62, "tensor": [[-0.45, -0.02, 0.03], [-0.05, -1.16, -0.01], [0.04, -0.03, -0.24]]}, {"site": "F3", "mean": -0.78, "tensor": [[-0.82, -0.03, -0.02], [-0.1, -0.73, -1.02], [-0.02, -0.18, -0.79]]}, {"site": "F4", "mean": -1.03, "tensor": [[-0.67, -0.5, -0.37], [-0.43, -1.12, -0.19], [-0.41, -0.68, -1.29]]}, {"site": "F5", "mean": -1.06, "tensor": [[-0.7, -0.12, 0.34], [-0.33, -1.18, 0.72], [0.5, 0.54, -1.3]]}, {"site": "F6", "mean": -1.02, "tensor": [[-0.82, -0.04, -0.36], [-0.05, -0.83, 0.3], [-0.49, 0.11, -1.42]]}], "infrared_active_frequencies_cm-1": [52, 54, 85, 98, 115, 130, 143, 156, 172, 214, 235, 277, 286, 347, 404, 484, 506, 523, 552, 563, 755, 891, 1046, 1131], "permittivity_that_each_adds": [0.34, 0.96, 0.02, 0.05, 0.08, 0.15, 0.13, 0.04, 0.01, 0.05, 0.05, 0.08, 0.07, 0.0, 0.01, 0.11, 0.01, 0.01, 0.02, 0.03, 0.02, 0.14, 0.11, 0.07], "other_optical_frequencies_cm-1": [], "highest_polar_longitudinal_frequency_cm-1": 1174}, "ground_state": {"method": "r²SCAN", "program": "dft", "energy_above_hull_meV_per_atom": 115, "magnetic_order": "none"}, "notes_on_the_results": {"notes": ["The least direct gap is only 1.47 eV in r²SCAN, whose gaps are usually too narrow, so the electronic permittivity and the figures that grow with it may be too large. In our tests r²SCAN's ε∞ was 7% above measurement in GaAs, but 29% in Cu₂O, whose band edge has d states.", "Of the 2.56 that the ions add to the mean permittivity, 0.96 comes from the vibration at 54 cm⁻¹ (kinetic energy 63% Ag, 24% F and 12% Pd) and 0.34 from that at 52 cm⁻¹ (50% F and 41% Ag). The polar vibrations' mean frequency, weighted by what each adds and taken over inverse squares, is 72 cm⁻¹.", "The lowest optical vibration's kinetic energy is 50% F and 41% Ag, and the highest one's 78% B and 22% F.", "The remaining notes are on the crystal's structure and ground state.", "The crystal's relaxation moved far from the starting structure."]}, "run_times": {"this_property": ["r²SCAN DFPT Γ-point phonons, permittivity and Born charges with their ground state (9 atoms, 196 k-points, further k-points of its own for the field's response): 58 s on 16 vCPUs (Intel Xeon)."]}}